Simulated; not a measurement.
{"formula": "Tc", "space_group": "P6_3/mmc", "property": "the elastic constants, and the bulk, shear and Young's moduli, in HSE06+D3", "method": {"name": "small strains in HSE06, starting from the crystal as relaxed in HSE06+D3", "program": "dft", "run_in": "HSE06+D3", "as_run": ["The DFT code strained the relaxed crystal in HSE06+D3. Its stresses are corrected for a coarse k-mesh by runs of r²SCAN+rVV10. r²SCAN has next to no gap there, so that correction is rough."], "in_general": "The crystal is relaxed in HSE06, with D3 dispersion if its ground state is in HSE06+D3 or has layers, chains or molecules, and strained slightly along each independent direction, in its magnetic order. Each cell's atoms are relaxed on a coarse k-mesh, and r²SCAN's change of stress on a fine one corrects for that, except in magnetic, correlated or nearly gapless insulators. The moduli are Hill's means at 0 K. The DFT code relaxes the crystal and each strained cell's atoms, and gives the stresses. Our own scripts combine them and fit the constants."}, "caution": "Some of these results are doubtful; see the notes after them.", "values": {"bulk_modulus_in_HSE06+D3_in_GPa": 369, "shear_modulus_in_HSE06+D3_in_GPa": 144, "Young's_modulus_in_HSE06+D3_in_GPa": 383}, "structure": {"cell": {"a": 2.692, "c": 4.305}, "sites": [["Tc", "2c", "1/3", "2/3", 0.25]], "relaxed_in": "HSE06+D3", "starting_structure": "a measured one from the Crystallography Open Database"}, "notes_on_the_results": {"notes": ["The DFT code strained the relaxed crystal in HSE06+D3. Its stresses are corrected for a coarse k-mesh by runs of r²SCAN+rVV10. r²SCAN has next to no gap there, so that correction is rough.", "Elastic constants in GPa (atoms relaxed under strains of about 2%, x along a and y in the plane of a and b): C₁₁ = 592, C₁₂ = 299, C₁₃ = 215, C₃₃ = 674, C₄₄ = 112.", "A polycrystal, by Hill's mean: bulk modulus 369 GPa, shear modulus 144 GPa, Young's modulus 383 GPa, Poisson's ratio 0.33.", "A strain moves atoms by up to 0.06 Å, so a constant may depend on the strain's size.", "With 2,560 k-points on the coarse mesh in place of 2,025, the bulk and shear moduli are 369 and 145 GPa, and single strains' stiffnesses move by up to 2%.", "Held at the hybrid's lattice and not its own, and with its atoms relaxed, r²SCAN+rVV10 gives a bulk modulus of 393 GPa and a shear modulus of 162 GPa."], "on_the_method": {"caveats": ["With 2,560 k-points on the coarse mesh in place of 2,025, the bulk and shear moduli are 369 and 145 GPa, and single strains' stiffnesses move by up to 2%."]}}, "run_times": {"this_calculation": ["r²SCAN+rVV10 relaxation in a fixed cell for the elastic constants, 5 runs (2 atoms, 17,100 k-points): from 4 s (1 step) to 2.3 min (9 steps) on 16 vCPUs (AMD EPYC), summing to 3.5 min.", "HSE06+D3 relaxation in a fixed cell for the elastic constants, 4 runs (2 atoms, 2,025 k-points): from 45 s (1 step) to 12 min (8 steps) on 16 vCPUs (AMD EPYC), summing to 23 min.", "r²SCAN+rVV10 single point for the elastic constants, 10 runs (2 atoms): from 2 s (2,025 k-points) to 11 s (2,560 k-points) on 4 vCPUs, summing to 50 s.", "r²SCAN+rVV10 single point for the elastic constants, 2 runs (2 atoms, 17,100 k-points): 10 s each on 16 vCPUs (AMD EPYC).", "HSE06+D3 single point for the elastic constants, 4 runs (2 atoms, 2,560 k-points): 1.7 to 4.7 min each on 16 vCPUs (Intel Xeon), summing to 13 min.", "Together these used 11 vCPU-hours."]}}